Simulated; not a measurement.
{"material": "amorphous Sb₃₁Ge₂₃P₇Se₃₉", "nominal_atomic_percent": {"Ge": 23.0, "P": 7.0, "Sb": 31.0, "Se": 39.0}, "how_its_cells_were_made": "A learned potential (a NEP) cooled 6 melts of about 100 atoms (starting temperature 1200 K) at 0.7 K/ps, under 0.3 GPa, and another, PET-MAD, annealed them. VASP, in r²SCAN+rVV10 without spin, then relaxed each glass's atoms and volume at 0 K. The melts were cooled under a load, which was chosen to bring six trial glasses near their measured densities. So fast a quench leaves more disorder than a real glass has, and the composition may really crystallise or unmix.", "cell": "Number 4 of 6. One cell's values scatter about the glass's.", "atoms_in_the_cell": {"Ge": 23, "P": 7, "Sb": 31, "Se": 39}, "structure": {"method": "A learned potential's quench, last relaxed in r²SCAN+rVV10 by our DFT code.", "cubic_cell_side_angstrom": 14.072, "positions_angstrom": {"Ge": [[4.66, 7.07, 13.67], [2.17, 0.71, 5.37], [1.22, 7.25, 3.2], [5.35, 12.97, 6.32], [0.1, 7.09, 0.0], [9.88, 3.61, 11.4], [6.12, 12.27, 12.83], [7.11, 6.5, 11.03], [11.13, 1.37, 8.67], [3.5, 9.68, 5.69], [7.81, 4.54, 8.14], [2.55, 8.92, 2.05], [11.85, 8.58, 8.49], [4.89, 3.33, 9.62], [3.6, 4.84, 13.87], [13.38, 11.98, 5.1], [7.85, 2.1, 11.68], [12.3, 8.24, 11.0], [13.2, 1.6, 11.48], [0.65, 6.71, 6.79], [9.53, 13.25, 3.19], [6.59, 1.22, 4.71], [8.42, 11.03, 3.26]], "P": [[7.01, 9.48, 0.03], [4.52, 0.02, 4.43], [4.71, 8.21, 1.63], [5.7, 10.8, 5.53], [6.12, 10.63, 3.41], [7.03, 7.34, 13.52], [11.84, 2.99, 10.22]], "Sb": [[14.03, 3.03, 6.72], [3.51, 12.93, 8.22], [5.07, 11.02, 9.73], [3.91, 4.05, 6.09], [5.3, 6.12, 3.04], [7.49, 3.57, 0.62], [11.25, 10.27, 13.82], [7.56, 9.61, 6.96], [13.92, 2.98, 13.61], [10.02, 2.92, 6.67], [1.33, 5.17, 1.4], [9.39, 4.4, 3.98], [11.98, 4.63, 8.02], [12.09, 4.12, 2.95], [13.41, 11.81, 9.53], [2.55, 12.92, 12.08], [4.68, 12.5, 2.32], [13.54, 0.37, 7.94], [2.9, 3.45, 11.59], [2.3, 8.17, 9.75], [9.32, 7.18, 4.57], [12.78, 8.24, 3.59], [11.88, 13.34, 11.5], [1.41, 1.05, 0.98], [7.9, 6.18, 1.75], [9.98, 10.32, 5.38], [12.14, 1.91, 4.85], [11.23, 2.69, 0.57], [3.73, 1.25, 13.26], [9.7, 12.82, 13.47], [4.8, 3.42, 1.68]], "Se": [[10.24, 8.48, 12.16], [13.75, 6.47, 11.79], [6.6, 4.28, 12.29], [7.17, 13.29, 0.62], [10.06, 7.49, 7.41], [5.69, 13.59, 10.96], [1.7, 5.77, 8.71], [13.16, 10.71, 2.94], [3.72, 2.15, 7.84], [6.94, 7.04, 5.42], [7.59, 10.48, 12.13], [4.34, 7.85, 11.39], [6.37, 3.54, 5.13], [7.43, 0.02, 6.56], [11.21, 13.39, 1.53], [2.41, 6.82, 5.2], [1.34, 9.15, 14.06], [10.58, 4.85, 13.33], [4.3, 8.77, 8.1], [5.48, 5.48, 8.79], [2.36, 2.98, 4.27], [13.92, 8.91, 7.27], [0.36, 13.92, 3.89], [9.01, 9.54, 1.38], [9.84, 13.92, 10.01], [7.44, 11.51, 8.76], [0.59, 12.95, 13.84], [2.58, 11.06, 3.13], [13.43, 10.2, 11.79], [2.06, 11.45, 6.73], [12.08, 7.38, 1.19], [13.02, 5.62, 5.59], [0.94, 1.06, 10.01], [4.09, 11.22, 13.5], [10.72, 12.92, 5.3], [7.14, 2.31, 9.3], [11.15, 10.86, 8.66], [8.42, 1.33, 3.12], [9.34, 5.52, 10.04]]}}, "density": {"method": "The volume that VASP's r²SCAN+rVV10 gave after the learned potential's quench.", "known_error": "It was about 4% under the measured density in 32 chalcogenide glasses and films.", "g_per_cm3": 5.21}, "thermal_conductivity": {"method": "Calculated by the harmonic theory of Allen and Feldman, in r²SCAN+rVV10 without spin, by our plane-wave PAW DFT code. That relaxed the cell's atoms again at its volume, to 0.003 eV/Å, and found its force constants by perturbation theory, at 300 eV and Γ. They were interpolated to 4×4×4 wavevectors. The long-ranged forces of the Born charges are left out in this cell, where the filled and empty levels at that k-point, which may be a defect's, lie within 0.5 eV, and the levels there are smeared by 0.05 eV. A mode's diffusivity sums its couplings to the others by the heat flux, and we gave that sum's delta function a Gaussian's standard deviation of 0.38 meV, which is four spacings of the lower half of the modes. The modes have Bose–Einstein statistics, and the structure is frozen at every temperature. Anharmonicity, the long free paths of sound waves, any electrons' heat and a film's interfaces are left out.", "known_error": "It usually reads low, and it failed its check on changes. For about 35 chalcogenide glasses and films at room temperature, it gave a median of about 0.75 of the measured value, and 0.6 to 1.15 for eight in ten. Most bulk selenides read about 0.7, as did Ge₂Sb₂Te₅, the best-measured film, while one laboratory's films and two Te-rich glasses mostly read high. It followed the changes among bulk Ge–Ga–Se glasses, but among like tellurides it did worse than assuming none. Other temperatures are unchecked, and many such glasses soften or crystallise below 600 K.", "cautions": ["Some of these results are doubtful; see the notes after them."], "at_300_k_w_per_m_k": 0.183, "along_x_y_and_z_at_300_k_w_per_m_k": [0.162, 0.181, 0.207], "by_temperature_w_per_m_k": {"100 K": 0.168, "150 K": 0.177, "200 K": 0.181, "250 K": 0.182, "300 K": 0.183, "400 K": 0.184, "500 K": 0.185, "600 K": 0.185}, "notes_on_the_results": {"cautions": ["In this cell, some interpolated modes away from Γ are imaginary, and are left out."]}}, "run_times": ["r²SCAN+rVV10 relaxation, perturbation theory and Allen–Feldman sums in our DFT code (100 atoms): 1,167 s on 16 vCPUs (AMD EPYC)."]}